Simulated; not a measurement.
{"material": "amorphous SiO₂/largely crystalline HfO₂ with an oxide layer of 75% Ge and 25% Gd", "family": "dipole layers between amorphous silica and largely crystalline hafnia", "design": {"dopant": "Gd", "codopant": "Ge", "share": 75}, "added_cations_1e14_per_cm2": {"Gd": 1.81, "Ge": 5.44}, "method": "Learned potentials made this structure. NEP89 quenched the two films, and PET-MAD relaxed them, and then, with every mass set to 25 u, melted the middle of the stack at 5000 K, held it at 3200 K for 4.5 ps, cooled it to 1400 K in 9 ps and then to 100 K, and relaxed it. r²SCAN in VASP at 420 eV (PAW, Γ point, dipole correction) then relaxed it for up to 12 steps, towards 0.12 eV/Å. Atoms tagged 0 stayed where the potentials put them, and those tagged 2 moved as one body. A threshold shift is the vacuum step of a blank, which is the same stack with a layer of HfO₂, less this stack's. The learned potential is poor for open 4f shells, so it melted Y in place of Gd, and only the DFT relaxation tells the two apart. There Gd is trivalent, with its 4f electrons held in the core, so their levels are left out of the gap. Our DFT code has no PAW file of Eu, Gd or Yb with 4f in the core, so VASP calculated these cells. The undoped ones are our DFT code's.", "check_against_measurements": "This method missed its check: for six elements, differences between mean shifts were 0.32 V off, where 0.25 was allowed and predicting no change gives 0.44. That supports a large change's direction, and not its size. The other quantities are unchecked. Measured with Gd alone, in other stacks: about −0.35 V from a cap of unknown dose, though +0.11 V without the gate's silicon overlayer (Caraveo-Frescas et al., Applied Physics Letters, 2012). No measured shift was compared for Ge.", "limits": "There is no silicon channel, gate metal or fixed charge, and the layer was put at the interface by hand. The potentials have no explicit long-range electrostatics. PET-MAD's energies favour large dipoles more than r²SCAN's do, so it probably exaggerates differences between layers. The slab's free faces can set its gap. The melt's height is fixed by an assumed volume for each oxide, which the added thickness mostly repeats.", "note": "This is one small glass. Its step scatters from glass to glass by 0.6 to 1.2 V, depending on the layer, so only the mean of many is a prediction. A state's shares are of its weight inside VASP's PAW spheres, and another division would give other shares.", "zero_of_the_shifts": "The blank only adds HfO₂ to HfO₂, which should shift nothing, yet its vacuum step lies 0.26 ± 0.05 V from that of the stack with no layer, for an unknown cause. So the zero of these shifts is unsure by about that much, and those from the blank were mostly more negative than the measured ones. This layer's mean shift is negative from the blank and positive from the stack with no layer, so the calculation doesn't show which way it moves a threshold.", "threshold_shift_of_all_cells_V": {"mean": -0.176, "standard_error": 0.08, "cells": 125, "mean_from_the_stack_with_no_layer": 0.092}, "r2SCAN": {"vacuum_step_hafnia_less_silica_eV": -1.749, "slab_gap_eV": 4.407, "highest_filled_state_shares": {"O": 0.95, "Si": 0.0, "Hf": 0.05, "Gd": 0.0, "Ge": 0.0}, "lowest_empty_state_shares": {"O": 0.44, "Si": 0.01, "Hf": 0.24, "Gd": 0.05, "Ge": 0.26}, "threshold_shift_V": 0.833, "largest_force_left_eV_per_angstrom": 0.141, "dopants": {"Gd": {"effective_coordination_number": 4.97, "oxygen_bond_angstrom": 2.256, "share_of_its_oxygens_on_Si": 0.25, "share_of_its_oxygens_on_Hf": 0.75}, "Ge": {"effective_coordination_number": 3.96, "oxygen_bond_angstrom": 1.759, "share_of_its_oxygens_on_Si": 0.42, "share_of_its_oxygens_on_Hf": 0.37}}, "Si_O_Si_bridges": 42, "oxygens_on_one_Si": 12, "O_O_bonds": 0}, "structure_from_the_learned_potentials": {"cell_angstrom": [10.5, 10.5, 29.0], "elements": "O O O O O O O O O O Si O O Si O Si O Si Si Si O O Si O Si Si O O O O O O O O O Si Si Si Si O O O O Si Si Si Si O O O O O O Si O Si Si Si O Si Si O O O Si O O O O O O O O O Hf O O Hf O O O O Hf Hf O Hf Hf O O O O O O O Hf Hf Hf O O O Hf O O O O Hf O O O O O Hf Hf O O O O Hf O O O Hf Hf O O Hf Hf O O O Hf O Hf O O Hf Hf O Hf O Hf O O O O O O Gd O O O O O Ge O Ge Ge O Gd Ge O Ge Ge O O O O", "tags": "11111101011001100110110011000111111010000000110010101101010001010100000021221212222211112112111112211221111222121222221121212211222221111121221111111111111111111111111", "positions_angstrom": [[1.325, 5.149, 10.707], [2.982, 3.208, 11.164], [9.718, 10.22, 10.941], [2.201, 0.917, 12.348], [9.422, 5.094, 11.307], [10.343, 10.324, 13.595], [4.453, 9.65, 6.802], [1.627, 0.071, 9.85], [8.537, 1.467, 6.354], [8.27, 7.205, 10.336], [2.325, 4.128, 9.961], [7.376, 3.233, 5.041], [0.946, 4.693, 7.043], [1.757, 2.474, 15.333], [5.734, 0.462, 10.757], [6.876, 3.673, 8.964], [5.668, 2.308, 6.566], [5.467, 9.869, 11.912], [2.084, 2.512, 12.365], [7.638, 4.477, 6.082], [7.403, 4.755, 9.985], [7.009, 2.113, 9.373], [7.037, 1.801, 5.826], [3.736, 7.984, 8.861], [9.764, 0.739, 14.794], [0.026, 10.309, 9.53], [4.227, 7.091, 6.455], [0.634, 2.072, 6.634], [2.06, 8.692, 6.936], [8.992, 8.313, 12.596], [2.508, 2.804, 13.909], [3.311, 5.255, 9.233], [6.545, 8.759, 11.47], [0.58, 3.12, 12.142], [3.421, 6.246, 15.892], [10.15, 5.696, 7.066], [7.725, 7.718, 11.77], [1.544, 3.213, 7.372], [5.978, 0.838, 9.213], [6.539, 0.26, 5.449], [0.088, 8.867, 8.768], [5.784, 6.479, 8.431], [7.687, 3.846, 7.58], [4.573, 2.698, 7.692], [5.335, 6.335, 12.503], [4.394, 6.512, 9.386], [0.469, 8.68, 7.186], [9.09, 5.178, 5.941], [4.798, 6.522, 10.97], [5.279, 3.87, 8.606], [6.182, 5.469, 16.73], [10.352, 9.984, 6.41], [0.163, 2.101, 14.971], [10.157, 9.396, 12.286], [9.738, 0.863, 8.541], [0.349, 4.744, 11.951], [5.798, 6.813, 6.824], [8.729, 5.699, 9.984], [4.536, 1.378, 8.648], [9.944, 0.983, 6.94], [3.575, 8.362, 7.272], [6.95, 6.561, 12.608], [6.461, 5.6, 5.995], [1.762, 3.848, 16.154], [6.073, 9.755, 6.665], [5.767, 10.138, 13.509], [9.519, 5.755, 8.559], [6.605, 8.215, 6.513], [3.15, 3.108, 7.031], [6.627, 10.364, 8.081], [1.504, 2.949, 8.959], [10.481, 7.232, 6.669], [4.546, 1.425, 22.142], [1.638, 8.1, 18.125], [1.043, 8.146, 23.532], [1.041, 9.4, 21.948], [0.105, 7.576, 16.259], [6.292, 5.562, 22.431], [8.208, 8.279, 17.803], [1.046, 6.674, 22.144], [6.292, 4.187, 23.902], [8.04, 9.402, 21.949], [9.793, 5.563, 22.432], [4.545, 2.894, 23.533], [4.678, 3.576, 15.527], [0.821, 4.154, 19.843], [1.134, 9.225, 19.88], [9.721, 5.398, 20.326], [8.043, 6.677, 22.141], [7.416, 4.092, 14.812], [4.392, 2.444, 18.541], [1.046, 4.149, 21.952], [6.485, 8.144, 19.723], [6.223, 0.084, 20.249], [2.799, 6.6, 18.856], [2.876, 1.17, 18.273], [1.205, 9.216, 16.46], [2.795, 1.747, 23.959], [2.793, 4.188, 23.91], [1.16, 8.814, 11.995], [7.994, 4.21, 19.746], [9.788, 1.748, 23.959], [2.795, 6.998, 23.959], [6.178, 5.286, 20.278], [6.465, 2.796, 19.816], [6.47, 7.286, 17.825], [4.494, 7.574, 18.424], [6.292, 9.438, 23.907], [8.044, 1.43, 22.133], [4.543, 6.677, 22.14], [2.823, 0.096, 20.214], [9.791, 0.312, 22.432], [4.758, 3.947, 19.891], [6.292, 6.996, 23.958], [9.793, 6.998, 23.958], [4.549, 9.401, 21.947], [4.54, 4.15, 21.95], [2.793, 0.312, 22.432], [0.976, 5.593, 18.367], [7.97, 5.806, 18.403], [1.042, 1.425, 22.148], [4.628, 9.139, 19.856], [4.545, 8.146, 23.531], [1.142, 10.434, 18.195], [2.793, 9.439, 23.9], [8.043, 2.896, 23.528], [6.17, 1.262, 18.32], [7.81, 3.198, 17.663], [8.043, 4.154, 21.946], [6.298, 1.745, 23.956], [8.042, 8.147, 23.533], [9.792, 4.19, 23.903], [6.295, 0.31, 22.431], [4.016, 4.956, 18.192], [9.622, 2.99, 19.688], [9.735, 6.826, 18.048], [8.151, 9.36, 19.721], [4.567, 10.383, 18.253], [1.043, 2.898, 23.536], [1.555, 2.521, 18.939], [2.794, 5.56, 22.436], [9.788, 9.439, 23.904], [9.91, 0.076, 20.255], [2.791, 5.078, 20.318], [5.881, 2.162, 13.514], [2.352, 1.251, 16.267], [4.532, 7.326, 13.526], [0.843, 5.612, 15.384], [8.21, 0.984, 14.508], [2.803, 7.96, 20.336], [6.076, 1.04, 16.265], [5.105, 4.808, 13.008], [3.922, 9.388, 11.655], [4.45, 4.945, 16.516], [5.697, 8.062, 16.078], [7.798, 4.499, 16.487], [5.824, 3.74, 14.164], [10.079, 10.459, 16.185], [9.923, 1.378, 18.302], [4.237, 7.776, 15.2], [9.907, 8.09, 19.669], [2.322, 9.996, 11.373], [6.455, 0.88, 14.585], [9.341, 5.319, 16.366], [0.613, 5.497, 13.327], [2.837, 8.802, 15.382], [8.002, 0.392, 18.414]]}, "structure_after_r2SCAN": {"cell_angstrom": [10.5, 10.5, 29.0], "elements": "O O O O O O O O O O Si O O Si O Si O Si Si Si O O Si O Si Si O O O O O O O O O Si Si Si Si O O O O Si Si Si Si O O O O O O Si O Si Si Si O Si Si O O O Si O O O O O O O O O Hf O O Hf O O O O Hf Hf O Hf Hf O O O O O O O Hf Hf Hf O O O Hf O O O O Hf O O O O O Hf Hf O O O O Hf O O O Hf Hf O O Hf Hf O O O Hf O Hf O O Hf Hf O Hf O Hf O O O O O O Gd O O O O O Ge O Ge Ge O Gd Ge O Ge Ge O O O O", "tags": "11111101011001100110110011000111111010000000110010101101010001010100000021221212222211112112111112211221111222121222221121212211222221111121221111111111111111111111111", "positions_angstrom": [[1.357, 5.167, 10.652], [3.062, 3.218, 11.064], [9.699, 10.22, 10.939], [2.315, 0.914, 12.313], [9.416, 5.004, 11.223], [10.318, 10.322, 13.6], [4.453, 9.65, 6.802], [1.592, 0.104, 9.835], [8.537, 1.467, 6.354], [8.288, 7.193, 10.364], [2.35, 4.144, 9.901], [7.376, 3.233, 5.041], [0.946, 4.693, 7.043], [1.518, 2.661, 15.07], [5.737, 0.467, 10.746], [6.876, 3.673, 8.964], [5.668, 2.308, 6.566], [5.401, 9.829, 11.823], [2.134, 2.508, 12.218], [7.638, 4.477, 6.082], [7.36, 4.787, 9.967], [7.01, 2.115, 9.375], [7.037, 1.801, 5.826], [3.736, 7.984, 8.861], [9.55, 0.936, 14.523], [0.003, 10.309, 9.524], [4.227, 7.091, 6.455], [0.634, 2.072, 6.634], [2.06, 8.692, 6.936], [8.972, 8.303, 12.605], [2.439, 2.928, 13.756], [3.305, 5.267, 9.144], [6.544, 8.766, 11.444], [0.616, 3.047, 11.913], [3.149, 6.507, 15.628], [10.15, 5.696, 7.066], [7.699, 7.709, 11.774], [1.544, 3.213, 7.372], [5.978, 0.838, 9.213], [6.539, 0.26, 5.449], [0.088, 8.867, 8.768], [5.784, 6.479, 8.431], [7.687, 3.846, 7.58], [4.573, 2.698, 7.692], [5.243, 6.413, 12.44], [4.38, 6.512, 9.34], [0.469, 8.68, 7.186], [9.09, 5.178, 5.941], [4.773, 6.541, 10.903], [5.279, 3.87, 8.606], [5.917, 5.812, 16.299], [10.352, 9.984, 6.41], [-0.043, 2.294, 14.593], [10.135, 9.387, 12.275], [9.738, 0.863, 8.541], [0.351, 4.673, 11.834], [5.798, 6.813, 6.824], [8.708, 5.691, 9.961], [4.536, 1.378, 8.648], [9.944, 0.983, 6.94], [3.575, 8.362, 7.272], [6.87, 6.574, 12.597], [6.461, 5.6, 5.995], [1.489, 4.01, 15.934], [6.073, 9.755, 6.665], [5.573, 10.156, 13.416], [9.519, 5.755, 8.559], [6.605, 8.215, 6.513], [3.15, 3.108, 7.031], [6.627, 10.364, 8.081], [1.504, 2.949, 8.959], [10.481, 7.232, 6.669], [4.212, 1.782, 21.766], [1.535, 8.53, 17.748], [0.71, 8.504, 23.156], [0.707, 9.758, 21.573], [-0.195, 7.938, 16.045], [5.958, 5.919, 22.055], [7.881, 8.566, 17.504], [0.712, 7.032, 21.768], [5.958, 4.544, 23.526], [7.706, 9.76, 21.573], [9.459, 5.921, 22.056], [4.211, 3.252, 23.157], [4.46, 3.705, 15.433], [0.523, 4.528, 19.482], [0.846, 9.548, 19.524], [9.402, 5.79, 19.922], [7.709, 7.035, 21.766], [7.2, 4.135, 14.619], [4.072, 2.751, 18.261], [0.712, 4.506, 21.576], [6.18, 8.523, 19.403], [5.848, 0.451, 19.914], [2.521, 6.955, 18.506], [2.547, 1.489, 18.001], [0.921, 9.578, 16.13], [2.461, 2.104, 23.583], [2.459, 4.545, 23.534], [1.141, 8.822, 11.983], [7.682, 4.524, 19.407], [9.454, 2.106, 23.583], [2.461, 7.356, 23.584], [5.867, 5.632, 19.92], [6.149, 3.147, 19.488], [6.153, 7.588, 17.538], [4.221, 7.893, 18.154], [5.959, 9.796, 23.531], [7.71, 1.787, 21.757], [4.209, 7.034, 21.764], [2.504, 0.438, 19.877], [9.457, 0.67, 22.056], [4.446, 4.28, 19.556], [5.958, 7.353, 23.583], [9.459, 7.355, 23.582], [4.215, 9.759, 21.571], [4.206, 4.507, 21.575], [2.459, 0.67, 22.056], [0.702, 5.977, 17.986], [7.621, 6.082, 18.024], [0.708, 1.782, 21.773], [4.313, 9.478, 19.51], [4.211, 8.504, 23.155], [0.82, 10.777, 17.903], [2.46, 9.797, 23.525], [7.709, 3.254, 23.152], [5.845, 1.57, 18.049], [7.559, 3.504, 17.408], [7.709, 4.512, 21.57], [5.964, 2.103, 23.58], [7.708, 8.504, 23.157], [9.458, 4.547, 23.527], [5.962, 0.667, 22.055], [3.78, 5.299, 17.888], [9.338, 3.371, 19.407], [9.386, 7.128, 17.72], [7.877, 9.666, 19.377], [4.238, 10.717, 17.918], [0.709, 3.255, 23.16], [1.275, 2.884, 18.657], [2.46, 5.917, 22.06], [9.454, 9.797, 23.528], [9.584, 0.404, 19.926], [2.463, 5.438, 19.965], [5.591, 2.23, 13.323], [2.037, 1.394, 15.993], [4.436, 7.488, 13.352], [0.676, 5.89, 15.228], [8.037, 1.074, 14.013], [2.475, 8.282, 20.014], [5.974, 1.257, 16.014], [4.873, 4.935, 12.971], [3.892, 9.329, 11.458], [4.208, 5.204, 16.21], [5.379, 8.41, 15.859], [7.534, 4.806, 16.216], [5.585, 3.783, 14.034], [9.721, 10.808, 16.002], [9.586, 1.735, 17.976], [3.959, 8.06, 14.939], [9.65, 8.444, 19.274], [2.305, 9.993, 11.323], [6.301, 0.971, 14.346], [9.084, 5.619, 16.082], [0.575, 5.423, 13.214], [2.515, 9.026, 15.022], [7.669, 0.705, 18.155]]}, "run_times": ["melt and quench of 2 cells with the learned potential PET-MAD, 64 runs (167 atoms): 2,115 to 6,260 s each on 4 vCPUs (AMD EPYC, Intel Xeon).", "r²SCAN relaxation in VASP, 127 runs (167 atoms): 898 to 16,058 s each on 16 vCPUs (AMD EPYC, Intel Xeon).", "HSE06 single point in VASP, 4 runs (167 atoms): 1,691 to 2,529 s each on 16 vCPUs (AMD EPYC).", "r²SCAN relaxation in VASP, with no result as it passed its time limit: 24,004 s on 16 vCPUs (AMD EPYC)."]}